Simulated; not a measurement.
{"formula": "SrPbO2", "space_group": "P2_1/m", "property": "spin–orbit splittings at the band edges", "method": {"name": "r²SCAN with spin–orbit coupling", "program": "dft", "known_error": "In our tests on 11 semiconductors with no atom heavier than tellurium, r²SCAN's split-off energies were typically 5% under the measured ones (in Carrier and Wei, arXiv:cond-mat/0403409), while its gaps are usually too narrow, and its spin splittings have had only one test against measurement (Sakano et al., arXiv:1205.3005)."}, "notes": ["The bands, and so the gap, were made self-consistent with spin–orbit coupling, with no atom moved.", "The crystal has an inversion, which with time reversal keeps every level twofold, so no band's spins are split.", "Coordinates of k are in the reciprocal axes of the conventional cell.", "The remaining notes are on the crystal's structure and ground state.", "The gap in r²SCAN+rVV10 is typically 20 to 30% too narrow, by our tests."], "values": {"r²SCAN_gap_without_the_coupling_eV": 2.55, "r²SCAN_gap_with_the_coupling_eV": 2.49, "valence_top_at": "near k = (0.46, 0, −0.13)", "conduction_bottom_at": "Γ", "valence_spin_splitting_meV": 0, "valence_spin_splitting_coefficient_α_eV_Å": 0, "conduction_spin_splitting_meV": 0, "conduction_spin_splitting_coefficient_α_eV_Å": 0}, "structure": {"cell": {"a": 6.518, "b": 3.527, "c": 6.856, "beta": 102.48}, "sites": [["Sr", "2e", 0.2454, 0.25, 0.4306], ["Pb", "2e", 0.7564, 0.25, 0.1123], ["O", "2e", 0.0419, 0.25, 0.7265], ["O", "2e", 0.5884, 0.25, 0.3459]], "relaxed_in": "r²SCAN+rVV10", "starting_structure": "a calculated one from the Alexandria database"}, "ground_state": {"method": "r²SCAN+rVV10", "program": "dft", "energy_above_hull_meV_per_atom": 28, "magnetic_order": "none"}, "notes_on_the_results": {"notes": ["Without the coupling, neither edge is a threefold level that lies clear of the other bands, so no split-off energy is given."]}, "run_times": {"this_property": ["r²SCAN single point, 2 runs (8 atoms): 4 s (60 k-points) and 13 s (252 k-points) on 4 vCPUs.", "r²SCAN single point with band energies, 3 runs (8 atoms, 60 k-points): from 5 s (bands at 41 k-points) to 17 s (bands at 136 k-points) on 4 vCPUs, summing to 36 s.", "r²SCAN+SOC single point with band energies (8 atoms, 60 k-points, with a search for the band edges over many further k-points): 6 s on 16 vCPUs (AMD EPYC).", "Together these used 5.1 vCPU-minutes."]}}